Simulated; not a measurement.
{"formula": "Zn6InGa8", "space_group": "R-3", "property": "orbital make-up of the electronic states", "method": {"name": "r²SCAN, with Löwdin's projections of the states", "program": "our DFT code", "known_error": "In our tests on 61 crystals, our DFT code and VASP agreed within 0.05 eV on a centre and 1 point on a share nine times in ten, but another choice of orbitals often changes a share by 10 to 60% of itself, and typically moves a centre by 0.1 eV, or by 0.3 for an early metal's d and 0.7 for a metal's p."}, "notes": ["Our DFT code projects the states on free atoms' orbitals, made orthogonal by Löwdin's method, and our own script averages over energy, so counts and shares are approximate.", "A shell's centre is the mean energy of the middle 80% of its filled states, over all its element's atoms, and its marks are the means around their 10% and 90% points. Its count includes its share of the bonds, so a formally empty shell has one too.", "In our tests against measurement (in arXiv:1505.05245 and arXiv:2007.11150), r²SCAN put the d states of Zn and Cd 1.6 to 3.2 eV too high.", "Energies are from the Fermi level, and states are counted down to −17 eV. A shell may have gaps between its marks, so its centre is a mean and needn't be a level. Weight in a distant band can pull a mark far out, and the centre too.", "Densities of states are of both spins, and are converged to about 5%, except beside narrow peaks and in dips. Those at the Fermi level are averaged over about 0.1 eV, so beside a steep edge they take in its tail.", "The rest of the states lies in shells that aren't named, such as most elements' outer s, or in no orbital, as between the atoms. Most metals' empty p shells aren't projected on, so their neighbours' counts and shares take in part of that weight.", "These states are calculated without spin–orbit coupling, which would split In 5p."], "structure": {"cell": {"a": 8.061, "c": 14.119}, "sites": [["Zn", "18f", 0.0089, 0.1985, 0.6358], ["In", "3a", 0, 0, 0], ["Ga", "6c", 0, 0, 0.2072], ["Ga", "18f", 0.0087, 0.3339, 0.1333]], "relaxed_in": "r²SCAN", "starting_structure": "a calculated one from the Alexandria database"}, "values": {"filled_shells": {"Zn 3d": {"electrons_per_atom": 10.0, "centre_eV": -7.8, "lower_mark_eV": -8.2, "upper_mark_eV": -7.4}, "In 5s": {"electrons_per_atom": 1.4, "centre_eV": -4.18, "lower_mark_eV": -8.3, "upper_mark_eV": -1.0}, "In 5p": {"electrons_per_atom": 1.6, "centre_eV": -4.06, "lower_mark_eV": -9.5, "upper_mark_eV": -0.6}, "Ga 4s": {"electrons_per_atom": 1.3, "centre_eV": -6.08, "lower_mark_eV": -10.2, "upper_mark_eV": -1.3}, "Ga 4p": {"electrons_per_atom": 2.4, "centre_eV": -4.04, "lower_mark_eV": -8.8, "upper_mark_eV": -0.8}}, "states_at_the_fermi_level_per_eV_per_atom": 0.3, "mean_states_per_eV_per_atom_in_ranges_from_the_fermi_level": {"−1.5 to 0 eV": 0.32, "−0.3 to 0 eV": 0.32, "0 to 0.3 eV": 0.31, "0 to 1.5 eV": 0.33}, "shares_at_the_fermi_level_percent": {"Ga 4p": 50, "Ga 4s": 18, "In 5p": 7, "In 5s": 3, "Zn 3d": 1, "the rest": 21}, "states_at_the_fermi_level_per_eV_per_atom_of_its_element": {"Zn 3d": 0.008, "In 5s": 0.12, "In 5p": 0.32, "Ga 4s": 0.1, "Ga 4p": 0.28}}, "ground_state": {"method": "r²SCAN", "program": "our DFT code", "energy_above_hull_meV_per_atom": 86, "magnetic_order": "none"}, "notes_on_the_results": {"notes": ["Within 1.5 eV of the Fermi level the density of states, per eV and atom and averaged over about 0.1 eV, is highest (0.40) at +0.70 eV. Within 1.5 eV of the Fermi level it is lowest (0.27) at −0.45 eV."]}, "run_times": {"this_property": ["Our DFT code, r²SCAN single point with density of states (15 atoms, 6×6×6 k-mesh, 11×11×11 k-mesh for the density of states): 38 s on 16 vCPUs (AMD EPYC)."]}}